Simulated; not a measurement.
{"formula": "Cr2O3", "space_group": "R-3c", "property": "the optical frequencies, with the atoms that move in each", "method": {"name": "lattice dynamics at Γ, starting from the crystal as relaxed in r²SCAN+rVV10", "program": "our DFT code", "run_in": "r²SCAN+rVV10", "as_run": ["Our DFT code calculated the vibrations at Γ from displacements in r²SCAN+rVV10, for the relaxed crystal, in its magnetic order."], "in_general": "The harmonic frequencies at the zone centre of the primitive cell are calculated in the ground state's own method and magnetic order, for a metal or an insulator. They leave out the longitudinal shift, anharmonicity and the rest of the zone, so they can't show that a crystal is stable. Against 15 or more crystals' measurements, r²SCAN's and HSE06's highest frequency was typically 2 or 3% off, more if soft. Our DFT code gives the force constants, or VASP the forces on displaced atoms, from which our own scripts take them. The scripts impose the crystal's symmetry and the acoustic sum rule, and find the modes."}, "notes": ["Our DFT code calculated the vibrations at Γ from displacements in r²SCAN+rVV10, for the relaxed crystal, in its magnetic order."], "structure": {"cell": {"a": 4.931, "c": 13.609}, "sites": [["Cr", "12c", 0, 0, 0.1531], ["O", "18e", 0.3079, 0, 0.25]], "relaxed_in": "r²SCAN+rVV10", "starting_structure": "a measured one from the Crystallography Open Database"}, "values": {"lowest_optical_vibration_at_Γ_in_cm⁻¹": 261, "highest_vibration_at_Γ_without_the_longitudinal_shift_in_cm⁻¹": 680}, "notes_on_the_results": {"notes": ["Optical vibrations at Γ in cm⁻¹, each with the element that has the largest share of its kinetic energy: 261 (96% Cr), 287 (91% Cr), 287 (×2, 87% Cr), 305 (×2, 96% Cr), 349 (×2, 56% O), 394 (×2, 62% Cr), 406 (85% O), 424 (99% Cr), 446 (×2, 94% O), 462 (96% O), 522 (×2, 99% O), 533 (×2, 79% O), 538 (84% O), 540 (91% O), 612 (×2, 94% O), 622 (99% O), 625 (×2, 91% O), 680 (100% O). In a polar crystal these are the transverse frequencies.", "Each element's frequency in cm⁻¹, if one of its atoms moved in every primitive cell, all in step, with the other atoms held, as a root mean square over sites and directions: Cr 331 and O 515. The root mean square of all the frequencies at Γ, with the three acoustic ones as zero, is 450 cm⁻¹."]}, "run_times": {"this_calculation": ["Our DFT code, r²SCAN+rVV10 finite-difference Γ-point phonons with their ground state (10 atoms, 196 k-points, spin-polarised): 12 min on 16 vCPUs (Intel Xeon)."]}}